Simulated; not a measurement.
{"formula": "LaPd3Si2", "space_group": "C2/m", "property": "plasma frequency and Fermi velocity", "method": {"name": "r²SCAN", "program": "The DFT code and BoltzTraP2 26.3.1", "known_error": "In our tests on 28 metals, its plasma frequencies missed the measured ones by 13% in the median and were mostly too high, most of all in the magnets Fe and FeSn, at 1.7 and 2.6 times the measured."}, "notes": ["BoltzTraP2 interpolated the bands from 4092 irreducible k-points. The sums over the Fermi surface are at 300 K, without spin–orbit coupling. The plasma frequency is Drude's, unscreened. All electrons are taken to have one mean free path λ, which isn't calculated. Correlations that make electrons heavier are left out."], "structure": {"cell": {"a": 16.473, "b": 4.073, "c": 10.012, "beta": 108.69}, "sites": [["La", "2a", 0, 0, 0], ["La", "4i", 0.153, 0, 0.6949], ["Pd", "2d", 0, 0.5, 0.5], ["Pd", "4i", 0.0457, 0, 0.3355], ["Pd", "4i", 0.2213, 0, 0.3937], ["Pd", "4i", 0.322, 0, 0.038], ["Pd", "4i", 0.3696, 0, 0.7975], ["Si", "4i", 0.201, 0, 0.1301], ["Si", "4i", 0.3635, 0, 0.5557], ["Si", "4i", 0.4702, 0, 0.23]], "relaxed_in": "r²SCAN", "starting_structure": "a calculated one from the Alexandria database"}, "values": {"plasma_frequency_eV": 2.77, "rms_fermi_velocity_1e5_m_per_s": 3.44, "resistivity_times_mean_free_path_1e-16_ohm_m2": 24.2, "lowest_plasma_frequency_eV": 2.38, "highest_plasma_frequency_eV": 3.19, "resistivity_times_mean_free_path_along_best_axis_1e-16_ohm_m2": 19.1, "resistivity_times_mean_free_path_along_worst_axis_1e-16_ohm_m2": 30.5}, "ground_state": {"method": "r²SCAN", "program": "dft", "energy_above_hull_meV_per_atom": 7, "magnetic_order": "none"}, "notes_on_the_results": {"notes": ["The plasma frequency is 3.19 eV along b, 2.67 at 17° from the normal to the bc plane and 2.38 at 17° from c, with a root mean square of 2.77. On their own k-mesh, these sums have 0.44 states per eV and atom at the Fermi level.", "The resistivity times λ is 19.1 × 10⁻¹⁶ Ω m² along b, 25.9 at 17° from [101] and 30.5 at 11° from [10−1], with a harmonic mean of 24.2."]}, "run_times": {"this_property": ["r²SCAN single point with band energies, 15 runs (18 atoms, 144 k-points): from 22 s (bands at 86 k-points) to 66 s (bands at 320 k-points) on 16 vCPUs, summing to 12 min.", "BoltzTraP2, band interpolation and Boltzmann transport, 4 runs (18 atoms): from 2 s (9 bands, 86 irreducible k-points) to 8 s (9 bands, 1,357 irreducible k-points) on 4 vCPUs (Intel Xeon), summing to 16 s.", "BoltzTraP2, band interpolation and Boltzmann transport (18 atoms, 9 bands, 4,092 irreducible k-points): 43 s on 32 vCPUs (AMD EPYC).", "Together these used 3.7 vCPU-hours."]}}